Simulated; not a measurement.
{"formula": "CaSO3", "space_group": "P2_1/m", "property": "refractive index and optical absorption", "method": {"name": "r²SCAN by independent particles, moved to HSE06's gap, without excitons, local fields, phonons or spin–orbit coupling", "program": "dft", "known_error": "In our tests on 54 crystals with direct gaps over 1.2 eV, it missed the refractive index measured below the gap by 3% on average, while Abbe numbers were about a quarter too high, and absorption near the edge was often only half the measured."}, "notes": ["Local fields, which are strong in a molecule or a molecular ion, would lower the index most along its bonds, and can halve the birefringence.", "Coordinates of k are in the reciprocal axes of the conventional cell.", "The remaining notes are on the crystal's structure and ground state.", "The gap in r²SCAN is typically 20 to 30% too narrow, by our tests."], "structure": {"cell": {"a": 4.257, "b": 5.115, "c": 5.99, "beta": 105.99}, "sites": [["Ca", "2e", 0.1559, 0.25, 0.2827], ["S", "2e", 0.4247, 0.25, 0.8324], ["O", "2e", 0.7983, 0.25, 0.8818], ["O", "4f", 0.3139, 0.015, 0.6705]], "relaxed_in": "r²SCAN", "starting_structure": "a calculated one from the Open Quantum Materials Database"}, "values": {"refractive_index_at_long_wavelengths": 1.78, "electronic_permittivity": 3.18, "refractive_index_at_589_nm": 1.8, "refractive_index_at_589_nm_by_polarisation": {"at 19° from c": 1.73, "along b": 1.83, "at 35° from a": 1.85}, "birefringence_at_long_wavelengths": 0.11, "birefringence_at_589_nm": 0.116, "abbe_number": 51, "onset_of_direct_absorption_at_1_per_μm_eV": 5.86, "onset_above_band_gap_eV": 0.05, "onset_of_direct_absorption_at_10_per_μm_eV": 6.31, "direct_absorption_at_589_nm_per_μm": 0, "efficiency_of_an_ideal_solar_cell_0.5_μm_thick_by_direct_absorption_percent": 0.0}, "ground_state": {"method": "r²SCAN", "program": "dft", "energy_above_hull_meV_per_atom": 101, "magnetic_order": "none"}, "notes_on_the_results": {"notes": ["Every transition is moved up by 1.08 eV, which makes the least direct gap 5.82 eV, as in HSE06. That is also its band gap, to within 0.02 eV.", "The transition across r²SCAN's least direct gap, at a point near k = (0.5, 0.3, −0.5), is weak: its Kane energy 2|p|²/m is 0.39 eV, as a mean over polarisations. The first transition at that point whose mean Kane energy is 1 eV or more lies 1.01 eV higher.", "Some polarisation reaches 1 per μm at 5.82 eV, and at 6.46 eV all of them do, a spread of 0.64 eV. The first polarisation lies at 34° from a and the last at 21° from c, 86° apart.", "Up to 13 eV, the mean ε₂, smoothed by 0.1 eV, has peaks of 3.1 at 8.1 eV, 3.8 at 10.6 eV and 3.5 at 12.7 eV.", "The onsets share the error of HSE06's gap. In our tests on crystals other than halides to which it gave 4 to 6 eV, HSE06 missed 14 measured band gaps by 0.4 eV on average, nearly always too narrow, and 28 edges of absorption by as much, either way.", "The remaining notes are on the crystal's structure and ground state.", "Another structure of this formula, one built by analogy with a form of CaSeO₃, in space group P2_1/c, lies 17 meV per atom below the crystal."]}, "run_times": {"this_property": ["HSE06 single point with band energies (10 atoms, 40 k-points, bands at 7 k-points): 9 s on 16 vCPUs (AMD EPYC).", "r²SCAN single point with independent-particle optics (10 atoms, 150 k-points, 75-point k-mesh for the optics, 73 bands, k·p interpolation between the k-points): 23 s on 4 vCPUs (AMD EPYC).", "r²SCAN single point with independent-particle optics (10 atoms, 150 k-points, 1 k-point for the optics, 29 empty bands): 14 s on 4 vCPUs (AMD EPYC).", "Together these used 4.9 vCPU-minutes."]}}